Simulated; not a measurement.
{"formula": "SrVOSe2", "space_group": "C2/m", "property": "band gap", "method": {"name": "HSE06, without phonons or spin–orbit coupling", "program": "dft", "known_error": "In our tests HSE06 left no gap in two magnets that are measured to have one of about 1 eV or more."}, "notes": ["The calculation keeps the crystal's symmetry, so it could miss a gap that needs orbitals or charges to order, or atoms to pair.", "The remaining notes are on the crystal's structure and ground state.", "Without a U, r²SCAN can turn an insulating sulfide or selenide with moments into a metal, as r²SCAN did GaV₄S₈ in our tests, though most such metals had no gap in HSE06 either.", "r²SCAN can give a metal moments that are too large, or that the real one lacks, and can choose the wrong order."], "caution": "The crystal's structure or ground state is in some doubt; see the notes after the results.", "values": {"band_gap_eV": 0.0}, "structure": {"cell": {"a": 11.821, "b": 3.844, "c": 8.598, "beta": 90}, "sites": [["Sr", "4i", 0.2303, 0, 0.6944], ["V", "2a", 0, 0, 0], ["V", "2d", 0, 0.5, 0.5], ["O", "4i", 0.3537, 0, 0.4488], ["Se", "4i", 0.0467, 0, 0.2968], ["Se", "4i", 0.3651, 0, 0.0358]], "relaxed_in": "r²SCAN", "starting_structure": "a calculated one, made by putting other elements into a structure from the Materials Project or the Crystallography Open Database and relaxing it with the learned potential PET-OMat"}, "ground_state": {"method": "r²SCAN", "program": "dft", "energy_above_hull_meV_per_atom": 98, "band_gap_eV": 0.0, "magnetic_order": "ferromagnetic", "kind_of_order_is_decided_in_this_method": false}, "notes_on_the_results": {"notes": ["Neither spin has a gap at the Fermi level in HSE06.", "The remaining notes are on the crystal's structure and ground state.", "The magnetic order is undecided, since the lowest states are too close to rank with confidence."]}, "run_times": {"this_property": ["HSE06 single point with band energies, unfinished (10 atoms, 96 k-points, bands at 7 k-points, spin-polarised): 5.0 h on 16 vCPUs (AMD EPYC).", "PBEsol+U single point, 6 runs (10 atoms, 12 k-points, spin-polarised): 8 to 12 s each on 4 vCPUs (AMD EPYC), summing to 59 s.", "PBEsol+U search for the lowest filling of the orbitals (10 atoms, 12 k-points, spin-polarised, light settings): 78 s on 4 vCPUs (AMD EPYC).", "HSE06 single point with band energies (10 atoms, 96 k-points, bands at 7 k-points, spin-polarised): 25 min on 16 vCPUs (AMD EPYC).", "Together these used 87 vCPU-hours."]}}